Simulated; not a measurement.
{"formula": "Ag2SnTeS2", "space_group": "Imm2", "property": "point defect", "of": {"defect": "Sr on Ag's site"}, "method": {"name": "r²SCAN+rVV10 supercell at one k-point, searched from several starting structures in PBEsol, corrected for its size, and set against HSE06's band edges", "program": "VASP 6.6.1, with our DFT code for the band edges and the permittivity, and pydefect 0.10.1 for the correction", "known_error": "Twenty donors' levels were 0.15 eV from measured ones on average, but the seven deeper than 0.1 eV were 0.4 off and the worst 1.4; formation energies were 0.5 eV off for Schottky and Frenkel pairs, nearly all in halides, and a like calculation of neutral oxygen vacancies was 0.8 eV off."}, "notes": ["Only the nearest neighbours are listed, so longer bonds may be left out.", "The remaining notes are on the crystal's structure and ground state.", "r²SCAN+rVV10 puts Cu's and Ag's filled d levels too high, so such a compound's gap is typically 0.6 to 1.1 eV too narrow, and can close."], "caution": "Some of these results are doubtful; see the notes after them.", "structure": {"cell": {"a": 4.295, "b": 12.346, "c": 6.053}, "sites": [["Ag", "4d", 0, 0.3155, 0], ["Sn", "2a", 0, 0, 0.0825], ["Te", "2b", 0, 0.5, 0.284], ["S", "4d", 0, 0.1661, 0.286]], "relaxed_in": "r²SCAN+rVV10", "starting_structure": "a calculated one, made by putting other elements into a structure from the Materials Project or the Crystallography Open Database and relaxing it with the learned potential PET-OMat"}, "values": {"host_band_gap_eV": 0.94, "stable_charges": [1, 0], "transition_levels": [{"charges": "+1/0", "above_valence_band_eV": 0.93, "below_conduction_band_eV": 0.01, "kind": "shallow donor"}], "formation_energy_with_fermi_level_at_valence_band_top_eV": {"+1": 0.29, "0": 1.21}, "formation_energy_with_fermi_level_in_mid_gap_eV": 0.76, "growth_for_these_energies": {"favours_the_defect": "most", "chemical_potentials_from_elements_at_0_K_eV": {"Sr": -4.62, "Ag": -0.06}, "in_equilibrium_with": ["the phases into which the crystal would decompose, in its place", "solid Ag₂Te from the Materials Project", "solid SnS₂ from the Materials Project", "solid Sn₂S₃ from the Materials Project", "solid AgSnTe₂ (structure by analogy)", "solid SrSnS₃ from the Materials Project"]}}, "ground_state": {"method": "r²SCAN+rVV10", "program": "our DFT code", "energy_above_hull_meV_per_atom": 67, "magnetic_order": "none"}, "notes_on_the_results": {"notes": ["Charges from +1 to −1 were calculated, in a supercell of 48 atoms whose images lie 10.5 Å apart. There, at one mean-value k-point, away from Γ, VASP relaxed ten defect structures with PBEsol, and then, with r²SCAN+rVV10, the best at each charge that the defect held. A relaxation stops, often at its first step in the second functional, once it is predicted to gain under 4 meV more in the first or 8 meV in the second, and that gain is counted. One that runs out of steps may have up to 50 meV left. The size correction (after Kumagai and Oba) uses a static permittivity of 10.4 to 12.3 by axis, from our DFT code's perturbation theory with r²SCAN. That functional gives this crystal a direct gap of only 0.37 eV, so the permittivity is a rough one, from a coarse k-mesh that avoids the points of high symmetry.", "Aligned by the mean electrostatic potential, HSE06's valence-band top lies 0.42 eV below r²SCAN+rVV10's, and its conduction-band bottom 0.20 eV above r²SCAN+rVV10's, whose gap is 0.33 eV with the supercell's settings. These values leave out spin–orbit coupling, which hardly changes the ground state's gap. Unless it is said below, a deep level stays put while those edges move, so its depth changes by that edge's shift.", "The level (+1/0) is shallow: no deeper state of its electron was found by a search that began in PBEsol, and a hydrogen-like model with a calculated band mass of 0.12 free-electron masses binds it by roughly 0.013 eV.", "At a charge of +1, it has 3 S at 2.82 to 2.88 Å and 2 Te at 3.40 to 3.75 Å, where Ag had 3 S at 2.52 Å and 1 Te at 2.85 Å, and lies 0.8 Å off the site.", "These energies put the crystal 67 meV per atom above its competing phases of other formulas, so it is taken as level with them, which narrows the chemical potentials' range or fixes them.", "At a charge of −1 the extra electrons spread widely from each of the search's usual starting structures that settled in PBEsol, whose conduction band lies too low. So four distorted starting structures were relaxed again at a k-point where that band lies 0.52 eV higher. None gave a settled structure with those electrons localised in the gap. A DX centre isn't ruled out.", "No growth is in equilibrium with so unstable a crystal. Its own atoms' chemical potentials are on average 0.07 eV higher than those that are used, and one element's may be many times that, which would shift the formation energies, but not the levels."]}, "run_times": {"this_property": ["Our DFT code, r²SCAN single point, 2 runs (6 atoms): 9 s (72 k-points) and 19 s (243 k-points) on 4 vCPUs.", "Our DFT code, r²SCAN single point with band energies, 5 runs (6 atoms, 135 k-points): from 8 s (bands at 8 k-points) to 14 s (bands at 5 k-points) on 4 vCPUs, summing to 51 s.", "Our DFT code, HSE06 single point with band energies (6 atoms, 135 k-points, bands at 4 k-points): 50 s on 16 vCPUs (AMD EPYC).", "Our DFT code, HSE06 single point (6 atoms, 135 k-points): 38 s on 16 vCPUs (AMD EPYC).", "Our DFT code, r²SCAN DFPT permittivity and Born charges with their ground state (6 atoms, 48 k-points): 2.9 min on 4 vCPUs (Intel Xeon 6975P-C).", "Our DFT code, r²SCAN DFPT Γ-point phonons with their ground state (6 atoms, 48 k-points): 12 min on 4 vCPUs (Intel Xeon Platinum 8488C).", "pydefect, finite-size charge corrections, 10 runs: 2 s each on 4 vCPUs (Intel Xeon), summing to 20 s.", "Its runs, timed or not, include those on the perfect crystal, and any on an element, but not those behind its hull of competing phases."]}}